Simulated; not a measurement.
{"formula": "Hf2ZrFe4Si4", "space_group": "Immm", "property": "orbital make-up of the electronic states", "method": {"name": "r²SCAN, with Löwdin's projections of the states", "program": "our DFT code", "known_error": "In our tests on 61 crystals, our DFT code and VASP agreed within 0.05 eV on a centre and 1 point on a share nine times in ten, but another choice of orbitals often changes a share by 10 to 60% of itself, and typically moves a centre by 0.1 eV, or by 0.3 for an early metal's d and 0.7 for a metal's p."}, "notes": ["Our DFT code projects the states on free atoms' orbitals, made orthogonal by Löwdin's method, and our own script averages over energy, so counts and shares are approximate.", "A shell's centre is the mean energy of the middle 80% of its filled states, over all its element's atoms, and its marks are the means around their 10% and 90% points. Its count includes its share of the bonds, so a formally empty shell has one too.", "Energies are from the Fermi level, and states are counted down to −12 eV, or −17 for Hf 5d, Zr 4d and Si 3p. A shell may have gaps between its marks, so its centre is a mean and needn't be a level. Weight in a distant band can pull a mark far out, and the centre too.", "Densities of states are of both spins, and are converged to about 5%, except beside narrow peaks and in dips. Those at the Fermi level are averaged over about 0.1 eV, so beside a steep edge they take in its tail.", "The rest of the states lies in shells that aren't named, such as most elements' outer s, or in no orbital, as between the atoms. Most metals' empty p shells aren't projected on, so their neighbours' counts and shares take in part of that weight.", "These states are calculated without spin–orbit coupling, which would split Hf 5d.", "The remaining notes are on the crystal's structure and ground state.", "r²SCAN puts the magnetic metals Cr, Fe and Co too low in energy beside many of their compounds, so one that has been made can seem unstable, most of all where that element is among its competing phases.", "r²SCAN can give a metal moments that are too large, or that the real one lacks, and can choose the wrong order."], "caution": "The crystal's structure or ground state is in some doubt; see the notes after the results.", "structure": {"cell": {"a": 3.654, "b": 6.771, "c": 12.94}, "sites": [["Hf", "4i", 0, 0, 0.3767], ["Zr", "2b", 0, 0.5, 0.5], ["Fe", "8l", 0, 0.202, 0.1753], ["Si", "4g", 0, 0.3103, 0], ["Si", "4j", 0.5, 0, 0.2192]], "relaxed_in": "r²SCAN", "starting_structure": "a calculated one from the Open Quantum Materials Database"}, "values": {"filled_shells": {"Hf 5d": {"electrons_per_atom": 3.3, "centre_eV": -2.92, "lower_mark_eV": -7.5, "upper_mark_eV": -0.7}, "Zr 4d": {"electrons_per_atom": 3.2, "centre_eV": -2.44, "lower_mark_eV": -6.3, "upper_mark_eV": -0.5}, "Fe 3d": {"electrons_per_atom": 6.8, "centre_eV": -2.49, "lower_mark_eV": -4.4, "upper_mark_eV": -0.7}, "Si 3p": {"electrons_per_atom": 3.1, "centre_eV": -3.64, "lower_mark_eV": -6.2, "upper_mark_eV": -1.2}}, "states_at_the_fermi_level_per_eV_per_atom": 0.44, "mean_states_per_eV_per_atom_in_ranges_from_the_fermi_level": {"−1.5 to 0 eV": 0.73, "−0.3 to 0 eV": 0.54, "0 to 0.3 eV": 0.41, "0 to 1.5 eV": 0.62}, "shares_at_the_fermi_level_percent": {"Fe 3d": 54, "Hf 5d": 18, "Zr 4d": 12, "Si 3p": 10, "the rest": 6}, "states_at_the_fermi_level_per_eV_per_atom_of_its_element": {"Hf 5d": 0.42, "Zr 4d": 0.56, "Fe 3d": 0.66, "Si 3p": 0.13}}, "ground_state": {"method": "r²SCAN", "program": "our DFT code", "energy_above_hull_meV_per_atom": 27, "magnetic_order": "antiferromagnetic", "kind_of_order_is_decided_in_this_method": false}, "notes_on_the_results": {"notes": ["Within 1.5 eV of the Fermi level the density of states, per eV and atom and averaged over about 0.1 eV, is highest (0.95) at +1.00 eV. Within 1.5 eV of the Fermi level it is lowest (0.38) at +0.45 eV.", "The remaining notes are on the crystal's structure and ground state.", "The magnetic order is undecided, since the lowest states are too close to rank with confidence.", "Against the structure on which the magnetic orders were first compared, the lowest one's relaxation strains the crystal by up to 2.6%."]}, "run_times": {"this_property": ["Our DFT code, r²SCAN single point with density of states (11 atoms, 10×10×10 k-mesh, 19×19×19 k-mesh for the density of states, spin-polarised): 6.2 min on 16 vCPUs (AMD EPYC)."]}}